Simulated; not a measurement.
{"formula": "LaPO4", "space_group": "P2_1/c", "property": "the band gap in the modified Becke–Johnson potential, a semilocal stand-in for a hybrid", "method": {"name": "the mBJ potential, starting from the crystal as relaxed in r²SCAN", "program": "VASP 6.6.1", "run_in": "mBJ", "in_general": "Tran and Blaha's potential (2009) is made for gaps. It is self-consistent on the ground state's structure and magnetic order, without spin–orbit coupling. In our tests against measured gaps, it erred by 0.2 eV without bias for 29 common s–p semiconductors, where r²SCAN was 0.55 too low. mBJ averaged 0.7 too low for wide-gap insulators, 0.4 for empty d shells and 1.3 for copper(I). Open d shells can be far off. VASP gives the potential and its levels, and our own scripts find the band edges.", "caveats": ["The authors of mBJ fitted its two parameters to the measured band gaps of 23 solids, and this crystal may have been among them."]}, "structure": {"cell": {"a": 6.511, "b": 7.098, "c": 8.299, "beta": 126.42}, "sites": [["La", "4e", 0.1818, 0.16, 0.2826], ["P", "4e", 0.3078, 0.6637, 0.1953], ["O", "4e", 0.1172, 0.6694, 0.6194], ["O", "4e", 0.1959, 0.5078, 0.2507], ["O", "4e", 0.3292, 0.6074, 0.0264], ["O", "4e", 0.4187, 0.215, 0.1291]], "relaxed_in": "r²SCAN", "starting_structure": "a measured one from the Crystallography Open Database"}, "values": {"band_gap_in_mBJ_in_eV": 4.57, "excess_of_the_least_direct_gap_over_the_band_gap_in_mBJ_in_eV": 0}, "notes_on_the_results": {"notes": ["Band gap in mBJ, by VASP, on the structure that r²SCAN gave: 4.57 eV, direct, at the zone-boundary point k = (0.5, 0, 0). Here k is in the reciprocal axes of the conventional cell.", "The potential's strength c, which follows from the cell's mean of |∇ρ|/ρ, is 1.42. Becke and Johnson's own potential has c = 1.", "Band gap in r²SCAN itself, by our DFT code in the ground state: 5.37 eV, indirect, from the zone-boundary point k = (0.5, 0, 0) to a point near k = (0.32, 0, −0.37)."]}, "run_times": {"this_calculation": ["VASP, mBJ ground state and band-edge search (24 atoms, 36 k-points): 15 min on 16 vCPUs (AMD EPYC)."]}}